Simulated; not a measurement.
{"formula": "Sr6HfO8", "space_group": "Fm-3m", "property": "lattice thermal conductivity", "of": {"temperature_K": 600}, "method": {"name": "the phonons' Boltzmann equation with three-phonon, four-phonon and isotope scattering, and wave-like tunnelling between branches, on forces from r²SCAN", "program": "The DFT code, phono3py 4.13 and FourPhonon 1.3, with our own scripts for the force constants", "known_error": "In our test of r²SCAN near 300 K on 7 crystals with such strongly damped phonons, it was typically a factor of 1.4 from the measured value, and mostly too low."}, "notes": ["The crystal is taken as perfectly ordered, and any mixing of its elements on one kind of site, as in a solid solution, would usually lower the conductivity, and greatly if their masses differ widely.", "The conductivity is a mean over directions, for the perfect lattice as it is at 0 K, whether or not that survives to this temperature.", "The force constants were fitted to the forces in 42 randomly displaced supercells, with Born charges found by perturbation theory with r²SCAN.", "The strongest bonds set the cubic forces' share, which says little of a loosely held atom.", "The carriers' medians are weighted by the heat that each mode carries, and that of the free path needn't be the product of the other two. These medians follow whichever modes still carry the heat, so more scattering can raise them.", "Branches are counted from the lowest at each wavevector.", "The phonons' mesh has 729 wavevectors, and a listed mode's share of the heat is that of all its equivalent wavevectors together. The modes nearest Γ also stand for the longer waves that the mesh misses, so their shares, and those of the lowest frequencies, depend on the mesh.", "Tunnelling between branches is in the conductivity, and is left out of the shares of the heat and of the medians.", "The grains' walls are taken to scatter every phonon.", "Wavevectors q are in the reciprocal axes of the conventional cell.", "The values leave out spin–orbit coupling.", "The remaining notes are on the crystal's structure and ground state.", "The gap in r²SCAN is typically 20 to 30% too narrow, by our tests."], "caution": "Some of these results are doubtful; see the notes after them.", "structure": {"cell": {"a": 10.132}, "sites": [["Sr", "24d", 0, 0.25, 0.25], ["Hf", "4a", 0, 0, 0], ["O", "8c", 0.25, 0.25, 0.25], ["O", "24e", 0.2098, 0, 0]], "relaxed_in": "r²SCAN", "starting_structure": "a calculated one, made by putting other elements into a structure from the Materials Project or the Crystallography Open Database and relaxing it with the learned potential PET-OMat"}, "values": {"conductivity_W_per_m_K": 2.5, "isotopically_pure_conductivity_W_per_m_K": 2.5, "conductivity_in_100_nm_grains_W_per_m_K": 1.9, "frequency_below_which_heat_is_carried_in_100_nm_grains_cm-1": {"50%": 67, "90%": 202}, "percent_of_heat_by_the_lowest_three_branches_in_100_nm_grains": 60, "lattice_thermal_diffusivity_mm2_per_s": 1.1, "isochoric_heat_capacity_MJ_per_m3_K": 2.3, "heat_carriers": {"median_free_path_nm": 20, "median_speed_km_per_s": 3.1, "median_lifetime_ps": 5.3, "percent_of_heat_capacity_that_carries_half_the_heat": 0.61}, "frequency_below_which_heat_is_carried_cm-1": {"50%": 51, "90%": 154}, "percent_of_heat_by_frequency_cm-1": {"0 to 50": 45, "50 to 100": 32, "100 to 150": 13, "150 to 200": 3, "200 to 250": 2, "250 to 300": 1, "over 300": 5}, "percent_of_heat_by_branch": {"1": 22, "2": 25, "3": 23, "4": 3, "5": 2, "6": 6, "7 to 45": 20}, "modes_that_carry_the_most_heat": [{"branch": 3, "at": "q = (1/9, 1/9, 1/9)", "equivalent_wavevectors": 8, "frequency_cm-1": 36, "speed_km_per_s": 5.6, "lifetime_ps": 23, "percent_of_heat": 11.2}, {"branch": 2, "at": "q = (2/9, 0, 0)", "equivalent_wavevectors": 6, "frequency_cm-1": 24, "speed_km_per_s": 3.1, "lifetime_ps": 47, "percent_of_heat": 5.0}, {"branch": 1, "at": "q = (2/9, 0, 0)", "equivalent_wavevectors": 6, "frequency_cm-1": 24, "speed_km_per_s": 3.1, "lifetime_ps": 47, "percent_of_heat": 5.0}, {"branch": 1, "at": "q = (2/9, 2/9, 0)", "equivalent_wavevectors": 12, "frequency_cm-1": 33, "speed_km_per_s": 3.2, "lifetime_ps": 25, "percent_of_heat": 4.5}, {"branch": 1, "at": "q = (1/9, 1/9, 1/9)", "equivalent_wavevectors": 8, "frequency_cm-1": 21, "speed_km_per_s": 3.2, "lifetime_ps": 22, "percent_of_heat": 3.5}, {"branch": 2, "at": "q = (1/9, 1/9, 1/9)", "equivalent_wavevectors": 8, "frequency_cm-1": 21, "speed_km_per_s": 3.2, "lifetime_ps": 22, "percent_of_heat": 3.5}, {"branch": 3, "at": "q = (2/9, 0, 0)", "equivalent_wavevectors": 6, "frequency_cm-1": 42, "speed_km_per_s": 5.6, "lifetime_ps": 9.2, "percent_of_heat": 3.1}, {"branch": 2, "at": "q = (1/3, 1/9, 1/9)", "equivalent_wavevectors": 24, "frequency_cm-1": 39, "speed_km_per_s": 3.1, "lifetime_ps": 8.6, "percent_of_heat": 2.8}], "heat_capacity_weighted_anharmonic_linewidth_percent_of_frequency": 6.3, "cubic_forces_at_classical_thermal_displacements_percent_of_harmonic": 23, "four_phonon_percent_of_heat_carrying_phonons_scattering": 10, "tunnelling_percent_of_conductivity": 18}, "ground_state": {"method": "r²SCAN", "program": "dft", "energy_above_hull_meV_per_atom": 24, "magnetic_order": "none"}, "notes_on_the_results": {"notes": ["The conductivity would be 10% higher without four-phonon scattering, and unchanged in the relaxation-time approximation.", "Our own correction for the longest sound waves, which phono3py's mesh samples poorly, gives 12% of the conductivity.", "Tunnelling isn't calculated again for the mean values without four-phonon scattering, with one isotope of each element and in grains, but is held at 0.44 W/(m K).", "By the fitted force constants, the lowest optical mode at Γ is 70 cm⁻¹, with 99% of its kinetic energy on Sr; and the lowest mode of the waves that double the cell, at L, is 66 cm⁻¹, moving the atoms mostly across the wavevector, with 71% of its kinetic energy on Sr and 21% on Hf.", "At 600 K its phonons are strongly damped. Heat then also shifts their frequencies, which is left out, and can change the value by a third or more.", "A separate calculation of its harmonic spectrum, by frozen waves, found no imaginary mode at its own wavevectors."]}, "run_times": {"this_property": ["Drawing of randomly displaced supercells: 1 s on 4 vCPUs (AMD EPYC).", "r²SCAN single point, 34 runs: from 18 s (60 atoms, 2 k-points) to 31 s (60 atoms, 4 k-points) on 4 vCPUs (AMD EPYC), summing to 13 min.", "r²SCAN single point, 12 runs: from 11 s (45 atoms, 9 k-points) to 22 s (75 atoms, 2×2×2 k-mesh) on 16 vCPUs (AMD EPYC), summing to 2.8 min.", "r²SCAN DFPT permittivity and Born charges with their ground state (15 atoms, 4×4×4 k-mesh, further k-points of its own for the field's response): 10 s on 16 vCPUs (AMD EPYC).", "phono3py and FourPhonon, phonon Boltzmann transport with three-phonon scattering and randomly sampled four-phonon processes, after a fit of force constants to given forces (15 atoms, 729 three-phonon q-points): 84 s on 16 vCPUs (AMD EPYC).", "Together these used 2.0 vCPU-hours."]}}